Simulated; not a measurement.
{"formula": "NiSbAsO6", "space_group": "P-31c", "property": "phonon spectrum", "method": {"name": "harmonic phonons by finite displacements in r²SCAN+U", "program": "The DFT code for the forces and phonopy 4.13 for the interpolation, with our own scripts for the force constants and sums", "known_error": "In our tests of r²SCAN on magnetic insulators, mostly with a U, the highest optical frequency at Γ, without any longitudinal shift, was typically 1% from the measured one and at worst 35% (17 crystals), and the entropy, which lacks the spins' part, up to 22% too low (4)."}, "notes": ["The force constants are from frozen waves at 4 distinct wavevectors, on a superlattice that is at least 9 Å across.", "The LO–TO splitting is from Born charges and ε∞ found by perturbation theory with PBEsol+U, on the crystal as relaxed in PBEsol+U, with a U of 6.2 eV on Ni, so the longitudinal modes and the highest frequency are less sure than the rest.", "The optical frequencies at Γ are without the shift of the longitudinal modes.", "On a superlattice under 10 Å across the displacements may be off by 5% or more, since it has few of the long waves on which they rest.", "The sums over the modes are given whether or not the crystal survives to each temperature, and leave out anharmonicity, thermal expansion and the spins' part.", "An instability between the calculated wavevectors could be missed, as could a weak one to a uniform strain.", "The Debye temperature is that of a Debye spectrum with the same mean frequency, and can lie far from the usual one, which rests on the sound waves.", "The dispersion's lines are in the reciprocal axes of the conventional cell, and run from Γ up to the wave that doubles the primitive cell. A point with * is interpolated, which is least sure for the lowest branches, and can make a real mode imaginary. At ζ = 0 the longitudinal modes have their shift for that direction. On a superlattice under 10 Å across, a low mode with * can be off by half or more, as one was in our test of HfVGe.", "The values leave out spin–orbit coupling.", "The remaining notes are on the crystal's structure and ground state.", "In our tests on oxides of divalent Mn or Ni, the gap in r²SCAN with a U was mostly too narrow, by up to 1.8 eV.", "r²SCAN+U can choose the wrong magnetic order, or give one to a crystal that really has none."], "structure": {"cell": {"a": 4.982, "c": 8.853}, "sites": [["Ni", "2b", 0, 0, 0], ["Sb", "2c", "1/3", "2/3", 0.25], ["As", "2d", "2/3", "1/3", 0.25], ["O", "12i", 0.0215, 0.3665, 0.6335]], "relaxed_in": "r²SCAN+U (U = 2.4 eV on Ni)", "starting_structure": "a calculated one from the Alexandria database"}, "values": {"has_imaginary_modes": false, "highest_frequency_cm-1": 734, "optical_frequencies_at_gamma_cm-1": [89, 89, 128, 161, 174, 174, 175, 186, 199, 199, 215, 259, 259, 307, 307, 324, 347, 347, 361, 366, 366, 386, 386, 396, 396, 404, 438, 519, 519, 519, 519, 541, 541, 564, 564, 568, 586, 586, 602, 607, 607, 640, 673, 677, 693, 694, 699, 699, 712, 712, 733], "highest_longitudinal_frequency_at_gamma_cm-1": 734, "frequencies_at_zone_boundary_cm-1": {"A": [58, 58, 58, 58, 98, 98, 157, 157, 188, 188, 188, 188, 230, 230, 281, 281, 281, 281, 338, 338, 357, 357, 357, 357, 392, 392, 392, 392, 425, 425, 518, 518, 518, 518, 554, 554, 554, 554, 595, 595, 595, 595, 612, 612, 678, 678, 690, 690, 706, 706, 706, 706, 729, 729], "M": [101, 112, 117, 123, 146, 159, 163, 168, 171, 182, 182, 204, 222, 243, 254, 269, 272, 277, 298, 317, 332, 333, 339, 361, 363, 396, 400, 413, 444, 471, 508, 518, 524, 538, 541, 563, 576, 579, 596, 613, 615, 624, 634, 635, 644, 652, 676, 685, 697, 700, 706, 718, 721, 726], "L": [109, 109, 119, 119, 148, 148, 174, 174, 177, 177, 184, 184, 233, 233, 254, 254, 282, 282, 307, 307, 336, 336, 347, 347, 379, 379, 407, 407, 459, 459, 513, 513, 525, 525, 556, 556, 582, 582, 609, 609, 614, 614, 624, 624, 660, 660, 678, 678, 696, 696, 714, 714, 722, 722]}, "dispersion_cm-1": {"(ζ, 0, 0)": {"ζ = 0": [0, 0, 0, 89, 89, 128, 161, 173, 174, 175, 186, 199, 203, 215, 259, 261, 307, 307, 324, 347, 361, 366, 366, 367, 386, 396, 396, 404, 415, 438, 519, 519, 519, 520, 541, 564, 564, 568, 586, 586, 602, 606, 607, 640, 673, 677, 693, 693, 694, 699, 699, 712, 733, 734], "ζ = 1/4*": [63, 76, 106, 116, 138, 142, 158, 164, 177, 181, 187, 189, 195, 204, 257, 270, 288, 302, 313, 337, 345, 347, 358, 365, 377, 392, 404, 411, 437, 447, 520, 522, 527, 529, 544, 549, 570, 583, 586, 593, 596, 615, 624, 641, 664, 678, 684, 688, 691, 700, 702, 705, 730, 730], "ζ = 1/2": [101, 112, 117, 123, 146, 159, 163, 168, 171, 182, 182, 204, 222, 243, 254, 269, 272, 277, 298, 317, 332, 333, 339, 361, 363, 396, 400, 413, 444, 471, 508, 518, 524, 538, 541, 563, 576, 579, 596, 613, 615, 624, 634, 635, 644, 652, 676, 685, 697, 700, 706, 718, 721, 726]}, "(ζ, ζ, 0)": {"ζ = 0": [0, 0, 0, 89, 89, 128, 161, 173, 174, 175, 186, 199, 203, 215, 259, 261, 307, 307, 324, 347, 361, 366, 366, 367, 386, 396, 396, 404, 415, 438, 519, 519, 519, 520, 541, 564, 564, 568, 586, 586, 602, 606, 607, 640, 673, 677, 693, 693, 694, 699, 699, 712, 733, 734], "ζ = 1/3*": [115, 115, 141, 143, 154, 154, 160, 160, 170, 170, 196, 196, 240, 240, 250, 250, 253, 284, 320, 320, 324, 324, 351, 366, 378, 378, 391, 391, 450, 477, 497, 505, 538, 538, 569, 569, 569, 572, 601, 601, 619, 623, 623, 645, 645, 661, 675, 675, 697, 697, 715, 715, 720, 725], "ζ = 1/2": [101, 112, 117, 123, 146, 159, 163, 168, 171, 182, 182, 204, 222, 243, 254, 269, 272, 277, 298, 317, 332, 333, 339, 361, 363, 396, 400, 413, 444, 471, 508, 518, 524, 538, 541, 563, 576, 579, 596, 613, 615, 624, 634, 635, 644, 652, 676, 685, 697, 700, 706, 718, 721, 726]}, "(0, 0, ζ)": {"ζ = 0": [0, 0, 0, 89, 89, 128, 161, 173, 173, 175, 199, 199, 215, 231, 259, 259, 307, 307, 324, 347, 347, 361, 366, 366, 386, 386, 396, 396, 404, 438, 519, 519, 519, 519, 541, 541, 564, 564, 586, 586, 602, 607, 607, 625, 673, 677, 693, 694, 699, 699, 711, 712, 712, 733], "ζ = 1/4*": [30, 30, 53, 80, 80, 124, 160, 163, 179, 179, 196, 196, 222, 232, 265, 265, 298, 298, 327, 351, 351, 352, 363, 363, 388, 388, 395, 395, 412, 434, 518, 518, 519, 519, 546, 546, 561, 561, 589, 589, 603, 603, 605, 621, 675, 678, 691, 692, 701, 701, 710, 710, 718, 733], "ζ = 1/2": [58, 58, 58, 58, 98, 98, 157, 157, 188, 188, 188, 188, 230, 230, 281, 281, 281, 281, 338, 338, 357, 357, 357, 357, 392, 392, 392, 392, 425, 425, 518, 518, 518, 518, 554, 554, 554, 554, 595, 595, 595, 595, 612, 612, 678, 678, 690, 690, 706, 706, 706, 706, 729, 729]}}, "density_of_states": {"bin_width_cm-1": 40, "percent_of_modes": [0, 1, 5, 5, 11, 3, 5, 5, 7, 7, 3, 3, 3, 7, 7, 8, 6, 10, 3]}, "mean_frequency_cm-1": 422, "mean_frequency_by_element_cm-1": {"Ni": 185, "Sb": 243, "As": 317, "O": 508}, "debye_temperature_of_the_mean_frequency_K": 809, "widest_gap_cm-1": 15, "branch_groups": [{"branches": 30, "range_cm-1": [0, 480], "kinetic_energy_percent": {"O": 46, "Ni": 20, "Sb": 18, "As": 16}}, {"branches": 24, "range_cm-1": [495, 734], "kinetic_energy_percent": {"O": 92}}], "zero_point_energy_meV_per_atom": 78.4, "vibrational_free_energy_meV_per_atom": {"50 K": 78, "100 K": 77, "200 K": 71, "298 K": 58, "600 K": -15, "1000 K": -165}, "vibrational_entropy_J_per_K_mol_atoms": {"50 K": 0.7, "100 K": 3.1, "200 K": 9.5, "298 K": 15.6, "600 K": 29.8, "1000 K": 41.8}, "isochoric_heat_capacity_J_per_K_mol_atoms": {"50 K": 1.8, "100 K": 5.8, "200 K": 12.9, "298 K": 17.5, "600 K": 22.6, "1000 K": 24.0}, "isochoric_specific_heat_at_298_K_J_per_g_K": 0.448, "mean_on_site_force_constant_N_per_m": {"Ni": 131, "Sb": 632, "As": 569, "O": 270}, "rms_displacement_along_one_axis_at_298_K_Å": {"Ni": 0.07, "Sb": 0.057, "As": 0.055, "O": 0.069}, "rms_displacement_along_one_axis_at_0_K_Å": {"Ni": 0.041, "Sb": 0.029, "As": 0.032, "O": 0.05}, "rms_displacement_by_axis_at_298_K_Å": {"Ni": {"c": 0.072, "perpendicular to c": 0.069}, "Sb": {"c": 0.067, "perpendicular to c": 0.05}, "As": {"c": 0.061, "perpendicular to c": 0.052}, "O": {"c": 0.072, "perpendicular to c": 0.067}}}, "ground_state": {"method": "r²SCAN+U", "program": "dft", "energy_above_hull_meV_per_atom": 63, "magnetic_order": "antiferromagnetic"}, "notes_on_the_results": {"notes": ["The zone's boundary is listed only where a wave doubles the cell. The softest mode there has 38% of its kinetic energy on Sb, 27% on O, 23% on As and 12% on Ni, and moves the atoms mostly perpendicular to c.", "The forces are those of its calculated antiferromagnetic order at 0 K."]}, "run_times": {"this_property": ["r²SCAN+U single point (18 atoms, 96 k-points, spin-polarised): 45 s on 4 vCPUs (Intel Xeon).", "r²SCAN+U single point, 47 runs (spin-polarised): from 18 s (18 atoms, 96 k-points) to 1.7 min (36 atoms, 48 k-points) on 16 vCPUs, summing to 43 min.", "PBEsol+U single point (18 atoms, 75 k-points, spin-polarised): 8 s on 4 vCPUs (Intel Xeon).", "PBEsol+U single point (18 atoms, 320 k-points, spin-polarised): 18 s on 16 vCPUs (Intel Xeon).", "PBEsol+U relaxation (18 atoms, 75 k-points, spin-polarised, 6 steps): 10 s on 16 vCPUs (Intel Xeon).", "PBEsol+U single point with band energies, 2 runs (18 atoms, 320 k-points, spin-polarised): 14 s (bands at 10 k-points) and 20 s (bands at 71 k-points) on 16 vCPUs (Intel Xeon).", "PBEsol+U DFPT permittivity and Born charges with their ground state (18 atoms, 75 k-points, further k-points of its own for the field's response, spin-polarised): 2.4 min on 16 vCPUs (Intel Xeon).", "phonopy, phonon spectrum and thermal properties from given force constants (18 atoms): 17 s on 4 vCPUs (Intel Xeon).", "phonopy, phonon density of states from given force constants (18 atoms): 8 s on 4 vCPUs (Intel Xeon).", "phonopy, phonon dispersion from given force constants (18 atoms): 2 s on 4 vCPUs (Intel Xeon).", "Together these used 13 vCPU-hours."]}}